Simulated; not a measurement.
{"formula": "HfZn2", "space_group": "Fd-3m", "property": "Raman spectrum", "method": {"name": "harmonic modes at Γ, from force constants by displacements in r²SCAN", "program": "The DFT code, with our own scripts for the modes and their symmetries", "known_error": "In our tests on 8 metals, half of 23 measured Raman lines were met within 2.1%, but three were 13 to 15% off."}, "notes": ["The lines' areas aren't calculated.", "Scattering by magnons is left out.", "The k-points can move a metal's low modes far: in our tests a denser mesh raised one by half in one metal, and made a large imaginary one real in another.", "The values leave out spin–orbit coupling.", "The remaining notes are on the crystal's structure and ground state.", "r²SCAN can give a metal moments that are too large, or that the real one lacks, and can choose the wrong order."], "caution": "Some of these results are doubtful; see the notes after them.", "values": {"lines_allowed_by_symmetry": 1, "strongest_line_cm-1": 116, "strongest_line_percent_of_area": null, "strongest_line_efficiency_1e-9_per_cm_per_sr": null, "total_efficiency_1e-9_per_cm_per_sr": null, "lines": [{"frequency_cm-1": 116, "symmetry": "T2g", "kinetic_energy_and_motion": "Hf 100%"}], "optical_modes_by_where_symmetry_allows_them": {"Raman": "T2g", "infrared": "2T1u", "neither Raman nor infrared": "A2u + Eu + T2u"}}, "structure": {"origin_choice": 2, "cell": {"a": 7.287}, "sites": [["Hf", "8a", 0.125, 0.125, 0.125], ["Zn", "16d", 0.5, 0.5, 0.5]], "relaxed_in": "r²SCAN", "starting_structure": "a measured one from the Crystallography Open Database"}, "ground_state": {"method": "r²SCAN", "program": "dft", "energy_above_hull_meV_per_atom": 0, "magnetic_order": "ferromagnetic"}, "notes_on_the_results": {"notes": ["In r²SCAN the crystal has no gap, so any laser would be in resonance.", "A separate calculation of its harmonic spectrum, by frozen waves, found no imaginary mode at its own wavevectors."]}, "run_times": {"this_property": ["r²SCAN finite-difference Γ-point phonons with their ground state (6 atoms, 1,024 k-points, spin-polarised): 76 s on 16 vCPUs (AMD EPYC)."]}}